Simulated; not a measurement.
{"formula": "RuIrF6", "space_group": "P312", "property": "refractive index and optical absorption", "method": {"name": "r²SCAN by independent particles, moved to HSE06's gap, without excitons, local fields, phonons or spin–orbit coupling", "program": "dft", "known_error": "We have no test on magnets, and in our tests on 54 other crystals with direct gaps over 1.2 eV, it missed the refractive index measured below the gap by 3% on average."}, "notes": ["Spin–orbit coupling, which is left out, may change the gap and this spectrum.", "The onsets share the error of HSE06's gap. In our one test on a magnet of a 4d or 5d metal HSE06's gap was about 2 eV wider than the measured one, and in 44 magnetic insulators of 3d metals it missed by 0.7 eV on average.", "The remaining notes are on the crystal's structure and ground state.", "With spin–orbit coupling a gap in r²SCAN is usually too narrow, so it needn't be nearer the real one than the gap without.", "The magnetic orders were compared without spin–orbit coupling, which is strong on Ru, and can change which is lowest.", "r²SCAN can choose the wrong magnetic order, or give one to a crystal that really has none."], "caution": "Some of these results are doubtful; see the notes after them.", "structure": {"cell": {"a": 4.882, "c": 4.582}, "sites": [["Ru", "1a", 0, 0, 0], ["Ir", "1d", "1/3", "2/3", 0.5], ["F", "6l", 0.3395, 0.0098, 0.2532]], "relaxed_in": "r²SCAN", "starting_structure": "a calculated one from the Alexandria database"}, "values": {"refractive_index_at_long_wavelengths": 2.07, "electronic_permittivity": 4.28, "refractive_index_at_589_nm": 2.25, "refractive_index_at_589_nm_by_polarisation": {"across c": 2.22, "along c": 2.32}, "birefringence_at_long_wavelengths": 0.081, "birefringence_at_589_nm": 0.101, "abbe_number": null, "onset_of_direct_absorption_at_1_per_μm_eV": 2.46, "onset_above_band_gap_eV": 0.04, "onset_of_direct_absorption_at_10_per_μm_eV": 2.56, "direct_absorption_at_589_nm_per_μm": 0, "efficiency_of_an_ideal_solar_cell_0.5_μm_thick_by_direct_absorption_percent": 12.8}, "ground_state": {"method": "r²SCAN", "program": "dft", "energy_above_hull_meV_per_atom": 34, "magnetic_order": "antiferromagnetic"}, "notes_on_the_results": {"notes": ["Every transition is moved up by 1.73 eV, which makes the least direct gap 2.46 eV, as in HSE06. The band gap in HSE06 is 2.42 eV, and without phonons nothing is absorbed between the two.", "The transition across r²SCAN's least direct gap is weak: its Kane energy 2|p|²/m is 0.02 eV, as a mean over polarisations (0.03 across c and 0.00 along c). No transition at that point up to 3.0 eV higher has a mean Kane energy of 1 eV. But absorption is strong just above that gap, so the transition across the least direct gap doesn't describe the edge.", "Some polarisation reaches 1 per μm at 2.46 eV, and at 2.56 eV all of them do, a spread of 0.10 eV. By axis, it is first reached at 2.46 eV across c and 2.56 eV along c.", "Up to 9 eV, the mean ε₂, smoothed by 0.1 eV, has peaks of 3.6 at 3.2 eV, 4.0 at 4.2 eV, 3.1 at 5.5 eV and 1.2 at 7.1 eV.", "The mean index rises by 0.2564 from 656 to 486 nm, for an Abbe number of 4.9, which doesn't count, since the crystal absorbs at or near those wavelengths.", "Sunlight (AM1.5G) offers 7.2 mA/cm² above the band gap of 2.42 eV, of which a film 500 nm thick on a mirror, with no reflection at its front, absorbs 6.6. With only the radiative loss of a perfect absorber with that gap, a film's efficiency would be 12.8%. That is as uncertain as the absorption near the edge.", "The shift exceeds the gap that it corrects, so the strength of the absorption near the edge is uncertain. Where that absorption is strong, the index is uncertain too, even at long wavelengths. In a magnet one shift for all transitions is crude, and those within an ion's own shell, which colour many such crystals, are missing. If p, d or f levels of Ir form a band edge, spin–orbit coupling mixes them, which can brighten a weak or forbidden transition, though not one that parity forbids, and can shrink the spread between polarisations.", "The remaining notes are on the crystal's structure and ground state.", "Without a U, the gap in r²SCAN of a compound with moments on an open d shell can be several times too narrow."]}, "run_times": {"this_property": ["HSE06 single point with band energies (16 atoms, 48 k-points, bands at 4 k-points, spin-polarised): 46 s on 16 vCPUs (AMD EPYC).", "r²SCAN single point with independent-particle optics (16 atoms, 256 k-points, 139 bands, k·p interpolation between the k-points, spin-polarised): 49 s on 16 vCPUs (AMD EPYC).", "r²SCAN single point with independent-particle optics (16 atoms, 256 k-points, 1 k-point for the optics, 41 empty bands, spin-polarised): 23 s on 16 vCPUs (Intel Xeon).", "Together these used 31 vCPU-minutes."]}}